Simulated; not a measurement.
{"formula": "Ti8IrSn2", "space_group": "Immm", "property": "Mössbauer parameters", "of": {"nucleus": "119Sn"}, "method": {"name": "r²SCAN", "program": "dft", "known_error": "In our tests its isomer shifts missed 27 measured ones by 0.12 mm/s on average, and its splittings were typically a quarter off, and too large for tin(II)."}, "notes": ["The parameters are for atoms at rest. Velocities are for the γ ray of 23.87 keV. The splitting has the sign of eQVzz, for the excited level's tabulated quadrupole moment Q of −132 mb (Stone, IAEA, INDC(NDS)-0833, 2021).", "The hyperfine field rests on the calculated magnetic order, leaves out its orbital and dipolar parts, and isn't given as a value. At Sb in Pd₂MnSb it was 15% too large (Phys. Rev. C 13, OSTI 7362589).", "The isomer shift is against CaSnO₃ or SnO₂, from the density at the nucleus by a straight line that is fitted to the measured shifts of 27 sites. How well it ranks similar crystals hasn't been tested.", "Spin–orbit coupling is left out, which can move the gradients at and beside Ir and Sn. In our tests it moved some heavy elements' by next to nothing, and Bi's in Bi₂Se₃ by over half.", "The gradients are those of the magnetic state, whose order, uneven filling of the orbitals or slight distortion can give a site a gradient or an asymmetry that the structure's symmetry forbids.", "The remaining notes are on the crystal's structure and ground state.", "r²SCAN can give a metal moments that are too large, or that the real one lacks, and can choose the wrong order."], "structure": {"cell": {"a": 4.607, "b": 6.29, "c": 13.539}, "sites": [["Ti", "4g", 0, 0.2598, 0], ["Ti", "4i", 0, 0, 0.1705], ["Ti", "8l", 0, 0.2388, 0.363], ["Ir", "2b", 0, 0.5, 0.5], ["Sn", "4j", 0.5, 0, 0.3139]], "relaxed_in": "r²SCAN", "starting_structure": "a calculated one from the Alexandria database"}, "values": {"sites": {"Sn": {"isomer_shift_mm_per_s": 1.49, "quadrupole_splitting_mm_per_s": 0.5, "Vzz_1e21_V_per_m2": -5.64, "asymmetry": 0.65, "Vzz_axis": "along a", "contact_hyperfine_field_T": null}}}, "ground_state": {"method": "r²SCAN", "program": "dft", "energy_above_hull_meV_per_atom": 95, "magnetic_order": "antiferromagnetic"}, "notes_on_the_results": {"notes": ["At Sn the calculation gives a contact hyperfine field of size 6.0 T.", "By Löwdin's projections, Sn's valence shell holds 1.37 s and 3.48 p electrons, of which the p orbital along the axis of Vzz holds 1.20 electrons, and the two across it 1.14 each on average. These counts move charge from anions to cations, so they compare only between sites with like neighbours, and to about 0.03 electron. In our tests an imbalance of under 0.2 electron followed the gradient poorly. In a few test crystals an s electron was worth about +3.6 mm/s of shift, and a p electron −0.4."]}, "run_times": {"this_property": ["r²SCAN single point with electric field gradients, 2 runs (22 atoms, spin-polarised): 58 s (240 k-points) and 1.9 min (480 k-points) on 16 vCPUs (AMD EPYC).", "r²SCAN single point (22 atoms, 240 k-points, spin-polarised): 66 s on 16 vCPUs (AMD EPYC).", "Together these used 63 vCPU-minutes."]}}